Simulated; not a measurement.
{"formula": "Hg2ZnS3", "space_group": "P3m1", "property": "Raman spectrum", "method": {"name": "harmonic modes at Γ, from force constants, Born charges and Raman tensors by perturbation theory in r²SCAN, with Placzek's formula for a powder's areas at 532 nm and 300 K, off resonance", "program": "The DFT code, with our own scripts for the modes, their symmetries and their areas", "known_error": "In our tests on 40 insulators, half of 110 measured Raman lines were met within 1.4%, and nine in ten within 7%."}, "notes": ["Strongest means of largest area. Widths aren't calculated, and a narrow line may stand taller.", "Only a few kinds of bond are examined in naming a mode's motion, so it may also stretch others.", "Stability away from Γ wasn't calculated.", "The values leave out spin–orbit coupling."], "caution": "Some of these results are doubtful; see the notes after them.", "structure": {"cell": {"a": 4.041, "c": 10.07}, "sites": [["Hg", "1a", 0, 0, 0], ["Hg", "1b", "1/3", "2/3", 0.3522], ["Zn", "1c", "2/3", "1/3", 0.67], ["S", "1a", 0, 0, 0.2503], ["S", "1b", "1/3", "2/3", 0.6041], ["S", "1c", "2/3", "1/3", 0.9]], "relaxed_in": "r²SCAN", "starting_structure": "a calculated one from the Alexandria database"}, "values": {"lines_allowed_by_symmetry": 10, "strongest_line_cm-1": null, "strongest_line_percent_of_area": null, "strongest_line_efficiency_1e-9_per_cm_per_sr": null, "total_efficiency_1e-9_per_cm_per_sr": null, "lines": [{"frequency_cm-1": 20, "symmetry": "E", "area_percent_of_strongest": null, "kinetic_energy_and_motion": "Hg 91%"}, {"frequency_cm-1": 42, "symmetry": "E", "area_percent_of_strongest": null, "kinetic_energy_and_motion": "Zn 57%, S 23%, Hg 20%"}, {"frequency_cm-1": 91, "symmetry": "A1", "area_percent_of_strongest": null, "kinetic_energy_and_motion": "Hg 97%"}, {"frequency_cm-1": 130, "symmetry": "A1", "area_percent_of_strongest": null, "kinetic_energy_and_motion": "Zn 55%, Hg 23%, S 22%"}, {"frequency_cm-1": 182, "symmetry": "E", "area_percent_of_strongest": null, "kinetic_energy_and_motion": "S 83%"}, {"frequency_cm-1": 216, "symmetry": "E", "area_percent_of_strongest": null, "kinetic_energy_and_motion": "S 91%"}, {"frequency_cm-1": 221, "symmetry": "A1", "area_percent_of_strongest": null, "kinetic_energy_and_motion": "S 74%, Zn 21%"}, {"frequency_cm-1": 224, "symmetry": "E", "area_percent_of_strongest": null, "kinetic_energy_and_motion": "S 78%, Zn 21%; stretches Zn–S"}, {"frequency_cm-1": 295, "symmetry": "A1", "area_percent_of_strongest": null, "kinetic_energy_and_motion": "S 96%"}, {"frequency_cm-1": 321, "symmetry": "A1", "area_percent_of_strongest": null, "kinetic_energy_and_motion": "S 87%; stretches Zn–S"}], "optical_modes_by_where_symmetry_allows_them": {"Raman and infrared": "5A1 + 5E"}, "mean_electronic_permittivity": 8.47}, "ground_state": {"method": "r²SCAN", "program": "dft", "energy_above_hull_meV_per_atom": 55, "magnetic_order": "none"}, "notes_on_the_results": {"notes": ["In r²SCAN the least direct gap is only 0.38 eV, under our limit of 0.7 eV, below which a response of third order depends strongly on the gap, and may not be converged. So the lines' areas are unsettled, and nothing that rests on them counts as a value.", "Its lines under 50 cm⁻¹ aren't counted among the strongest, in the shares or in the efficiencies. They lie close to the laser's own line, and their areas go nearly as the inverse square of an unsure frequency. As calculated, and in percent of the strongest line above 50 cm⁻¹, those areas are 49 at 20 and 278 at 42 cm⁻¹.", "By the unsettled areas, the line of largest area above 50 cm⁻¹, at 182 cm⁻¹ and of symmetry E, has an efficiency of 4884 × 10⁻⁹ per cm and steradian, and 54% of the area of all the transverse lines above 50 cm⁻¹. Together, they have 9088 × 10⁻⁹ per cm and steradian.", "For the three strongest lines above 50 cm⁻¹ by the unsettled areas, the sites with at least 15% of the kinetic energy are: S1 (57%) and S3 (21%) in the E line at 182 cm⁻¹; S2 (58%) and S1 (36%) in the A1 line at 295 cm⁻¹; S3 (60%) and S1 (30%) in the E line at 216 cm⁻¹. An element's sites are numbered in the structure's order.", "With a least direct gap of only 0.38 eV in r²SCAN, the Raman strengths are rough, and in our test a gap of 1.2 eV gave ZnO the wrong strongest line. They grow fast as a gap narrows, so any error in the gap shows in them, and a laser of 2.33 eV that is near the real gap, or above it, gives other strengths, by resonance.", "Polar modes are given at their transverse frequencies, with only the Raman area that is scattered within about 15 cm⁻¹ of those. Their longitudinal and oblique waves scatter at other frequencies, up to 327 cm⁻¹, and are left out of the lines, the total and the shares.", "The remaining notes are on the crystal's structure and ground state.", "In r²SCAN, a gap as narrow as this crystal's is often half the real one, or less."]}, "run_times": {"this_property": ["r²SCAN DFPT Γ-point phonons, permittivity and Born charges with their ground state (6 atoms, 243 k-points, further k-points of its own for the field's response): 54 s on 16 vCPUs (AMD EPYC).", "r²SCAN DFPT Raman tensors and χ⁽²⁾ with their ground state (6 atoms, 108 k-points, 605-point k-mesh for the density and further k-points of its own for the field's response): 4.2 min on 16 vCPUs (AMD EPYC).", "Together these used 81 vCPU-minutes."]}}